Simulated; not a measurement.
{"formula": "Sr3GaRhO6", "space_group": "R-3c", "property": "spin–orbit splittings at the band edges", "method": {"name": "r²SCAN with spin–orbit coupling", "program": "dft", "known_error": "In our tests on 11 semiconductors with no atom heavier than tellurium, r²SCAN's split-off energies were typically 5% under the measured ones (in Carrier and Wei, arXiv:cond-mat/0403409), while its gaps are usually too narrow, and its spin splittings have had only one test against measurement (Sakano et al., arXiv:1205.3005)."}, "notes": ["The bands, and so the gap, were made self-consistent with spin–orbit coupling, with no atom moved.", "The crystal has an inversion, which with time reversal keeps every level twofold, so no band's spins are split.", "Coordinates of k are in the reciprocal axes of the conventional cell.", "The remaining notes are on the crystal's structure and ground state.", "In our tests on compounds of Rh, Ir, Pd, Pt or Au with oxygen or a halogen, the gap in r²SCAN was typically 30 to 50% narrower than HSE06's, which may itself be too wide."], "values": {"r²SCAN_gap_without_the_coupling_eV": 2.73, "r²SCAN_gap_with_the_coupling_eV": 2.7, "valence_top_at": "near k = (0.52, 0.48, 0)", "conduction_bottom_at": "Γ", "valence_spin_splitting_meV": 0, "valence_spin_splitting_coefficient_α_eV_Å": 0, "conduction_spin_splitting_meV": 0, "conduction_spin_splitting_coefficient_α_eV_Å": 0}, "structure": {"cell": {"a": 9.548, "c": 11.073}, "sites": [["Sr", "18e", 0.3707, 0, 0.25], ["Ga", "6a", 0, 0, 0.25], ["Rh", "6b", 0, 0, 0], ["O", "36f", 0.0196, 0.1681, 0.3765]], "relaxed_in": "r²SCAN", "starting_structure": "a guess, made by putting other elements into another crystal's structure, and relaxing or resizing it with learned potentials"}, "ground_state": {"method": "r²SCAN", "program": "dft", "energy_above_hull_meV_per_atom": 0, "magnetic_order": "none"}, "notes_on_the_results": {"notes": ["Without the coupling, neither edge is a threefold level that lies clear of the other bands, so no split-off energy is given."]}, "run_times": {"this_property": ["r²SCAN+SOC single point with band energies (22 atoms, 32 k-points, with a search for the band edges over many further k-points): 14 s on 16 vCPUs (AMD EPYC)."]}}